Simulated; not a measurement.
{"formula": "BaLa2Ti3O10", "space_group": "Cmcm", "property": "Seebeck coefficient against doping and temperature", "of": {"carriers": "holes"}, "method": {"name": "Boltzmann equation at a constant relaxation time, on HSE06's bands with spin–orbit coupling, as our own script fitted them to its levels and r²SCAN's", "program": "The DFT code and BoltzTraP2 26.3.1", "known_error": "In our only tests with gaps over 1 eV in r²SCAN, on three oxides and TiCoSb, whose gaps reach 2.2 eV, it fell short of all 14 measured coefficients, typically by a third. Our checks add no k-points between the lines that a note describes, so a value can occasionally be off by several times what they show, above all where many bands cross near an edge, as in a supercell."}, "notes": ["Each mass is that of one parabolic band with as many holes and the same conductivity or Seebeck coefficient.", "While one sign of carrier conducts, the coefficient depends on how the relaxation time changes with energy, and not on its length. The second set of values has scattering in proportion to the density of states, which in doped crystals missed measurements by more, nearly always falling short, and sometimes had the wrong sign.", "Doping only moves the Fermi level in the static crystal's bands, which is crude at 10²¹ per cm³. Phonon drag and polarons are left out, and whether the crystal can be so doped or so heated isn't calculated.", "The remaining notes are on the crystal's structure and ground state.", "The gap in r²SCAN is typically 20 to 30% too narrow, by our tests."], "caution": "Some of these results are doubtful; see the notes after them.", "values": {"net_doping_per_cm3": [1e+18, 1e+19, 1e+20, 1e+21], "seebeck_coefficient_microvolt_per_K": {"300 K": [689, 491, 296, 128], "600 K": [783, 585, 387, 197], "900 K": [830, 631, 433, 238]}, "seebeck_coefficient_with_scattering_by_density_of_states_microvolt_per_K": {"300 K": [630, 432, 235, 69], "600 K": [728, 530, 333, 148], "900 K": [783, 584, 387, 195]}, "seebeck_coefficient_by_axis_microvolt_per_K": {"a": {"300 K": [680, 482, 287, 115], "600 K": [765, 567, 369, 178], "900 K": [811, 613, 414, 220]}, "b": {"300 K": [null, null, null, null], "600 K": [855, 657, 458, 258], "900 K": [null, null, null, null]}, "c": {"300 K": [711, 514, 320, 157], "600 K": [818, 620, 423, 232], "900 K": [858, 659, 461, 264]}}, "conductivity_over_relaxation_time_1e18_per_ohm_m_s": {"300 K": [0.011, 0.11, 1.1, 8.4], "600 K": [0.0074, 0.074, 0.73, 6.6], "900 K": [0.0058, 0.058, 0.57, 5.4]}, "conductivity_over_relaxation_time_by_axis_1e18_per_ohm_m_s": {"a": {"300 K": [0.026, 0.25, 2.4, 18], "600 K": [0.015, 0.15, 1.5, 13], "900 K": [0.011, 0.11, 1.1, 9.6]}, "b": {"300 K": [null, null, null, null], "600 K": [0.00031, 0.0031, 0.032, 0.33], "900 K": [null, null, null, null]}, "c": {"300 K": [0.0083, 0.083, 0.81, 7.1], "600 K": [0.007, 0.07, 0.7, 6.7], "900 K": [0.0063, 0.063, 0.63, 6.2]}}, "fermi_level_below_the_valence_band_top_eV": {"300 K": [-0.15, -0.09, -0.03, 0.05], "600 K": [-0.37, -0.25, -0.13, 0.01], "900 K": [-0.6, -0.42, -0.24, -0.05]}, "conductivity_mass_in_electron_masses": {"300 K": [2.5, 2.5, 2.6, 3.3], "600 K": [3.8, 3.8, 3.8, 4.3], "900 K": [4.9, 4.9, 4.9, 5.3]}, "seebeck_mass_in_electron_masses": {"300 K": [4.5, 4.5, 4.6, 4.9], "600 K": [4.7, 4.7, 4.7, 4.7], "900 K": [4.5, 4.5, 4.5, 4.4]}, "highest_power_factor_over_relaxation_time_1e10_W_per_m_K2_s": {"300 K": 14, "600 K": 26, "900 K": 30}, "doping_at_that_power_factor_per_cm3": {"300 K": 6e+20, "600 K": 1e+21, "900 K": 1e+21}, "seebeck_coefficient_at_that_power_factor_microvolt_per_K": {"300 K": 159, "600 K": 197, "900 K": 238}, "gap_of_these_bands_eV": 3.61}, "structure": {"cell": {"a": 3.914, "b": 28.37, "c": 7.679}, "sites": [["Ba", "4c", 0, 0.2589, 0.25], ["La", "4c", 0, 0.4266, 0.25], ["La", "4c", 0, 0.579, 0.25], ["Ti", "4a", 0, 0, 0], ["Ti", "8f", 0, 0.1473, 0.5039], ["O", "4b", 0, 0.5, 0], ["O", "4c", 0, 0.1456, 0.25], ["O", "4c", 0, 0.875, 0.25], ["O", "4c", 0, 0.9865, 0.25], ["O", "8f", 0, 0.0669, 0.0424], ["O", "8f", 0, 0.2081, 0.5433], ["O", "8f", 0, 0.367, 0.0064]], "relaxed_in": "r²SCAN", "starting_structure": "a calculated one from the Materials Project"}, "ground_state": {"method": "r²SCAN", "program": "dft", "energy_above_hull_meV_per_atom": 0, "magnetic_order": "none"}, "notes_on_the_results": {"notes": ["The bands are r²SCAN's, corrected by a fit to HSE06's own levels at 36 k-points. Near the edges the fit misses a point that is left out of it by about 6 meV, on average.", "The bands have a gap of 3.61 eV, against a gap of 2.53 eV in r²SCAN with spin–orbit coupling. HSE06 places f bands only roughly, so these results would be unreliable if the narrow f bands of La lay near a band edge, which this calculation doesn't tell.", "The sums count the calculated bands' states within 1.2 eV of the band edges, with BoltzTraP2's limit on the Fermi function's argument (fd._FD_XMAX) set to 60. For the second set, our script finds the mean squared velocity at each energy in bins of 0.005 meV, on up to eight randomly shifted k-meshes.", "BoltzTraP2 interpolated the bands from 413 k-points that symmetry leaves distinct, and misses further points near the edges by about 2 meV. The crystal's lattice planes lie up to 14.2 Å apart, so each k-point near a band edge was put on a line of 16 across the zone, at right angles to those planes. As a check, the sums were repeated with lines of half as many, and with a Fourier series that is smoother from one line to the next, each time with other random shifts. That changes the given tables of Seebeck coefficients and conductivities by 5% or less, with a coefficient's size taken as at least 86 μV/K and at most 500. Any that it changes by over 5%, or doesn't give, is null, as is an axis's coefficient wherever its conductivity is. So is any mass or power factor that rests on one, or itself changes by over 10%, or whose best doping isn't settled. The values along an axis are null wherever it conducts under 2% as well as the best, since the fit's errors of a few meV can exceed the bands' own dispersion along it.", "The values without an axis are for grains of all orientations side by side. It can conduct under 5% as well along b as it does at best, so the coefficient there is of little use.", "The highest power factor is sought among the dopings of 10¹⁷ to 10²¹ per cm³ that give the coefficient the carriers' own sign, and leave the Fermi level within 0.5 eV of the gap. At 600 and 900 K it is still rising at one of those limits.", "The remaining notes are on the crystal's structure and ground state.", "The crystal's relaxation began in space group Cmc2_1 with 32 atoms in the primitive cell, and ended within 0.03 Å of the higher symmetry of space group Cmcm."]}, "run_times": {"this_property": ["r²SCAN+SOC single point with band energies, 6 runs (32 atoms, 36 k-points): from 31 s (bands at 6 k-points) to 67 s (bands at 15 k-points) on 16 vCPUs (AMD EPYC), summing to 5.6 min.", "Gaussian-process model of a hybrid's correction to the bands, 3 runs: 1 to 2 s each on 4 vCPUs (AMD EPYC), summing to 4 s.", "HSE06+SOC single point with band energies, 5 runs (32 atoms, 15 k-points, bands at 6 k-points, light settings): 5.2 to 15 min each on 32 vCPUs (Intel Xeon), summing to 48 min.", "r²SCAN+SOC single point with band energies, 6 runs (32 atoms, 36 k-points): from 1.9 min to 6.0 min (both of those: bands at 51 k-points) on 16 vCPUs (Intel Xeon), summing to 24 min.", "BoltzTraP2, band interpolation and Boltzmann transport, 3 runs (32 atoms, 26 bands): from 29 s (227 irreducible k-points) to 38 s (413 irreducible k-points) on 4 vCPUs (AMD EPYC), summing to 1.7 min.", "Together these used 34 vCPU-hours."]}}